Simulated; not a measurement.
{"formula": "Na3FeB4O9", "space_group": "P2_1/m", "property": "orbital make-up of the electronic states", "method": {"name": "r²SCAN+U (U = 2.5 eV on Fe), with Löwdin's projections of the states", "program": "our DFT code", "known_error": "In our tests on eleven compounds of Cr to Ni, VASP's U, which acts on other orbitals than our DFT code's, gave the d states 1 to 9 points more of the valence edge, in one made the lowest empty state another band's, and moved the d states' centre up by up to 0.4 eV and the anion's p down by up to 0.6 in the five where those were compared, while another choice of orbitals often changes a share by 10 to 60% of itself."}, "notes": ["Our DFT code projects the states on free atoms' orbitals, made orthogonal by Löwdin's method, and our own script averages over energy, so counts and shares are approximate.", "A shell's centre is the mean energy of the middle 80% of its filled states, over all its element's atoms, and its marks are the means around their 10% and 90% points. Its count includes its share of the bonds, so a formally empty shell has one too.", "What a shell has below the lowest energy that is counted, as in the 2s bands of N, O and F, is left out, so its count can be short.", "Energies are from the valence-band top, and states are counted down to −12 eV. A shell may have gaps between its marks, so its centre is a mean and needn't be a level. Weight in a distant band can pull a mark far out, and the centre too.", "The U lowers the filled states of the shell that it acts on and raises the empty ones, so these figures depend on its size.", "The shares of the highest filled and the lowest empty state are means over any states that are degenerate with them. Those within 0.3 eV can differ, since a flatter band nearby can outweigh that state.", "The rest of the states lies in shells that aren't named, such as most elements' outer s, or in no orbital, as between the atoms. Most metals' empty p shells aren't projected on, so their neighbours' counts and shares take in part of that weight.", "The remaining notes are on the crystal's structure and ground state.", "In our tests on oxides, the gap in r²SCAN with a U missed measured ones by 0.5 eV on average, and was about as often too wide as too narrow.", "r²SCAN+U can choose the wrong magnetic order, or give one to a crystal that really has none."], "structure": {"cell": {"a": 6.222, "b": 8.763, "c": 6.838, "beta": 99.78}, "sites": [["Na", "2e", 0.0773, 0.25, 0.5035], ["Na", "4f", 0.2521, 0.5331, 0.824], ["Fe", "2e", 0.2857, 0.25, 0.1323], ["B", "2e", 0.4856, 0.25, 0.7756], ["B", "2e", 0.6247, 0.25, 0.4712], ["B", "4f", 0.251, 0.5469, 0.2817], ["O", "2e", 0.2852, 0.25, 0.8586], ["O", "2e", 0.4348, 0.25, 0.5623], ["O", "2e", 0.5755, 0.25, 0.2585], ["O", "4f", 0.132, 0.0819, 0.2199], ["O", "4f", 0.2337, 0.6119, 0.4612], ["O", "4f", 0.3819, 0.6093, 0.1585]], "relaxed_in": "r²SCAN+U (U = 2.5 eV on Fe)", "starting_structure": "a guess, made by putting other elements into another crystal's structure, and relaxing or resizing it with learned potentials"}, "values": {"filled_shells": {"Fe 3d": {"electrons_per_atom": 5.7, "centre_eV": -4.97, "lower_mark_eV": -6.8, "upper_mark_eV": -1.2}, "B 2p": {"electrons_per_atom": 1.1, "centre_eV": -4.85, "lower_mark_eV": -6.8, "upper_mark_eV": -2.3}, "O 2p": {"electrons_per_atom": 5.0, "centre_eV": -2.73, "lower_mark_eV": -6.6, "upper_mark_eV": -0.5}}, "shares_within_0.3_eV_of_the_valence_band_top_percent": {"O 2p": 92, "Fe 3d": 5, "B 2p": 1, "the rest": 2}, "shares_within_0.3_eV_of_the_conduction_band_bottom_percent": {"Fe 3d": 87, "O 2p": 11, "B 2p": 1, "the rest": 2}, "shares_of_the_highest_filled_state_percent": {"O 2p": 98, "Fe 3d": 1, "the rest": 1}, "shares_of_the_lowest_empty_state_percent": {"Fe 3d": 89, "O 2p": 8, "B 2p": 1, "the rest": 2}}, "ground_state": {"method": "r²SCAN+U", "program": "our DFT code", "energy_above_hull_meV_per_atom": 0, "magnetic_order": "antiferromagnetic"}, "run_times": {"this_property": ["Our DFT code, r²SCAN+U single point with density of states (68 atoms, 36 k-points, 315-point k-mesh for the density of states, spin-polarised): 4.7 min on 16 vCPUs (Intel Xeon)."]}}